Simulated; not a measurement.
{"formula": "MoO2(HPO4)·H2O", "space_group": "P2_1/m", "property": "relaxed structure and formation energy", "method": {"name": "r²SCAN+rVV10", "program": "dft", "known_error": "On molecular and organic crystals with hydrogen in our tests, none with a Hubbard U, it put 14 formation energies 0.1 eV per atom below their measured enthalpies, and made volumes 5% too small, on average. Its competing phases and elements may have used any of our builds. Put on one zero, their energies agreed within 0.13 meV per atom in nine of ten, but about one magnetic run in fifty ended in another state."}, "notes": ["The hull is built from a list of measured and predicted phases of these elements, in the same method. Most of those were relaxed by a learned potential and then loosely by DFT, which in a few left the potential's cell as it was.", "In our tests the cohesive energies of 22 transition metals missed by 0.4 eV per atom on average, and a compound carries its elements' errors in proportion.", "The formation energy leaves out zero-point energy, which matters with so much hydrogen.", "A label such as H1 counts that element's sites, in the structure's order.", "The formation energy is relative to bcc Mo, H₂ molecules, black P (measured enthalpies usually start from red P or else from white P, which lies higher) and O₂ molecules.", "Our list of phases has no other structure of this formula, so none was compared.", "In a wide-gap oxide of Ti, V, Nb, Ta, Mo or W, the gap in r²SCAN+rVV10 is typically 0 to 15% below the measured edge of absorption, by our tests."], "caution": "Some of these results are doubtful; see the notes after them.", "values": {"formation_energy_eV_per_atom": -1.795, "energy_above_hull_meV_per_atom": 0, "cohesive_energy_eV_per_atom": 4.84, "band_gap_eV": 3.49, "gap_is_direct": false, "least_direct_gap_eV": 3.66, "density_g_per_cm3": 2.92, "volume_Å3_per_atom": 11.46, "magnetic_order": "none", "dimensions_of_bonding": 1, "is_polar": false, "nearest_neighbours_Å": {"H–O": 0.97, "P–O": 1.5, "Mo–O": 1.69}, "neighbours": {"Mo": "6 O (2 at 1.69 to 1.71 and 4 at 1.98 to 2.23 Å, the nearest two 105° apart) [MoO₆ octahedron, uneven bonds, angles 77 to 105°]", "H1": "1 O at 1.00 Å, facing 1 O at 1.62 Å (O–H···O 170°)", "H2": "1 O at 0.97 Å, facing 1 O at 1.91 Å (O–H···O 144°)", "H3": "1 O at 0.97 Å, facing 2 O at 2.15 Å (O–H···O 144°)", "P": "4 O (1 at 1.50, 2 at 1.53 and 1 at 1.57 Å)", "O1 and O6": "1 P at 1.50 to 1.53 Å and 1 Mo at 1.98 to 2.11 Å (P–O–Mo 144 to 155°)", "O2": "1 H at 1.62 Å (bonded to another atom) and 1 Mo at 1.71 Å", "O3": "1 Mo at 1.69 Å", "O4": "1 H at 1.00 Å and 1 P at 1.57 Å", "O5": "2 H at 0.97 Å (108° apart) and 1 Mo at 2.23 Å"}, "lowest_mixture_of_other_formulas": [{"formula": "(H3PO4)2·H2O", "space_group": "P2_1/c", "share_of_atoms": 0.594, "formation_energy_eV_per_atom": -1.559, "structure_is_from": "the Materials Project"}, {"formula": "MoO3", "space_group": "P2_1/c", "share_of_atoms": 0.25, "formation_energy_eV_per_atom": -2.094}, {"formula": "Mo2O3(PO4)2", "space_group": "Pnma", "share_of_atoms": 0.156, "formation_energy_eV_per_atom": -2.215, "structure_is_by_analogy": true}], "energy_above_that_mixture_meV_per_atom": 0}, "measured": ["Measured at an unlisted temperature: a = 6.710 Å, b = 6.344 Å, c = 6.986 Å and β = 109.89° (Acta Crystallographica C 44, 1516, 1988; COD 2020219). That crystal had deuterium in place of hydrogen. The relaxed volume is 1.7% smaller. In the measured cell, the relaxed fractional coordinates put every atom within 0.15 Å of its measured place.", "Measured: volume 11.65 Å³/atom (diffraction)."], "structure": {"cell": {"a": 6.652, "b": 6.317, "c": 6.994, "beta": 110.7}, "sites": [["Mo", "2e", 0.2228, 0.25, 0.3351], ["H", "2e", 0.5008, 0.25, 0.8021], ["H", "2e", 0.7542, 0.25, 0.2047], ["H", "2e", 0.8429, 0.25, 0.4445], ["P", "2e", 0.8394, 0.25, 0.8342], ["O", "2e", 0.0421, 0.25, 0.0184], ["O", "2e", 0.2896, 0.25, 0.5952], ["O", "2e", 0.4603, 0.25, 0.2989], ["O", "2e", 0.6458, 0.25, 0.9125], ["O", "2e", 0.8841, 0.25, 0.325], ["O", "4f", 0.1765, 0.5602, 0.3073]], "relaxed_in": "r²SCAN+rVV10", "before_relaxation": {"source": "a measured one, of the deuterated compound, from the Crystallography Open Database", "space_group": "P2_1/m", "cell": {"a": 6.71, "b": 6.344, "c": 6.986, "beta": 109.89}, "sites": [["Mo", "2e", 0.223, 0.25, 0.3219], ["H", "2e", 0.5148, 0.25, 0.8146], ["H", "2e", 0.7664, 0.25, 0.2136], ["H", "2e", 0.8461, 0.25, 0.4603], ["P", "2e", 0.8324, 0.25, 0.8331], ["O", "2e", 0.0343, 0.25, 0.0177], ["O", "2e", 0.2986, 0.25, 0.5871], ["O", "2e", 0.4528, 0.25, 0.2773], ["O", "2e", 0.6587, 0.25, 0.9302], ["O", "2e", 0.8936, 0.25, 0.3451], ["O", "4f", 0.1791, 0.5656, 0.311]]}}, "notes_on_the_results": {"notes": ["A learned potential took the relaxation's first steps, and DFT finished it. Its relaxation looked for no distortion of lower symmetry, except any that an order of spins or orbitals brings. A separate calculation of its harmonic phonons, in the same method, gave an imaginary mode. That may mean that the crystal would distort at 0 K. These values are for the structure as given.", "Through its 6 O, Mo shares corners with 3 P. Through its 4 O, P shares corners with 3 Mo.", "The strongest bonds, judged by their lengths, form chains, and the shortest contact between those is H–O at 1.62 Å. Between atoms other than H it is O–O at 2.61 Å.", "The MoO₃ in the mixture lies 24 meV per atom below a measured form, which is in space group Pnma (COD 9014987).", "No moments survive from a start with parallel spins.", "The band gap is indirect, from a point near k = (0.24, 0, −0.4) to a point near k = (0.47, 0.37, −0.51). The least direct gap lies at a point near k = (0.45, 0.21, −0.49). Here k is in the reciprocal axes of the conventional cell."]}, "run_times": {"relaxation_and_ground_state": ["r²SCAN+rVV10 single point (24 atoms, 36 k-points, spin-polarised): 7 s on 16 vCPUs (AMD EPYC).", "r²SCAN+rVV10 relaxation, 2 runs (24 atoms): 10 s (36 k-points, 10 steps) and 12 s (150 k-points, 2 steps) on 16 vCPUs (AMD EPYC).", "r²SCAN+rVV10 single point with band energies, 3 runs (24 atoms, 36 k-points): from 8 s (bands at 15 k-points) to 11 s (bands at 46 k-points) on 16 vCPUs (AMD EPYC), summing to 30 s.", "Together these used 16 vCPU-minutes."]}}